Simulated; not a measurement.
{"material": "amorphous B₃₈Y₃₄Si₂₈ oxynitride with 42% N", "family": "silicate glasses and oxynitrides", "design": {"base": "B", "second": "Si", "second_percent": 28, "third": "Y", "third_percent": 34, "fourth": null, "fourth_percent": 0, "nitrogen": 42}, "nominal_atomic_percent": {"B": 16.13, "N": 24.17, "O": 33.38, "Si": 11.89, "Y": 14.44}, "method": "One cell of this glass, which learned potentials quenched from the melt and DFT then relaxed. One cell's values scatter about the glass's. Springs kept the hot anions from pairing. So fast a quench leaves more disorder than a real glass has, and the composition may really crystallise or unmix. VASP then calculated the cells in r²SCAN+rVV10 at one k-point, without spin. A cell counts as relaxed if no force is over 0.15 eV/Å. A learned potential proposes how the ions follow a strain or a field, and directions in which it slides are pinned. That can leave one cell's modulus a fifth too high. The moduli are Voigt's averages, an upper bound. Neighbours are counted within 1.32 times the cation's usual distance to its three nearest anions, and their means are over the cations. The mean bond length averages each kind of bond's median. The formation energy is from the elements' crystals and molecules, whose runs had their own cutoff and k-meshes, with no correction. The electrons' responses are plain r²SCAN's. The spectrum is of independent electrons on a finer mesh, with the empty bands raised by HSE06's shift. Tauc's line is fitted where α is 30,000 to 200,000 per cm, and no gap is given where it ends well below the cells' lowest transitions. The index is at 633 nm, from ε∞ in a finite field, with that spectrum's dispersion.", "check_against_measurements": {"summary": "Against measurements on dense films and bulk glasses of oxides and oxynitrides, this method's mean error, and its root-mean-square error in a change, were: density 1% low and 5% (45 cases); Young's modulus 18% low and 21% (29 cases); index 1% high and 3% (34 cases); dielectric constant κ 3% low and 37% (76 cases); Tauc gap 13% low and 23% (31 cases, and 1 with no value). Over amorphous materials of all sorts, they were 1% high and 2% for 50 bond lengths, and 1% high and 13% for 53 coordination numbers. No formation energy or thermal conductivity was compared.", "properties": {"density": {"bar": "met", "least_change_taken_as_resolved": "12%"}, "Young's modulus": {"bar": "missed, with an error in a change of 21% (23% among films), against a bar of 11% and 64% for predicting no change", "least_change_taken_as_resolved": "26%"}, "refractive index": {"bar": "missed, with an error in a change of 4.1% among films, against a bar of 3.5% and 19% for predicting no change", "least_change_taken_as_resolved": "7%"}, "dielectric constant κ": {"bar": "missed, with an error in a change of 37% (45% among films), against a bar of 15% and 90% for predicting no change", "least_change_taken_as_resolved": "57%"}, "Tauc gap": {"bar": "missed, with an error in a change of 23%, against a bar of 9% and 39% for predicting no change", "least_change_taken_as_resolved": "26%"}, "mean bond length": {"bar": "missed, with an error in a change of 2.7% among films, against a bar of 2% and 22% for predicting no change", "least_change_taken_as_resolved": "4%"}, "mean coordination number": {"bar": "missed, with an error in a change of 13% (15% among films), against a bar of 10% and 69% for predicting no change", "least_change_taken_as_resolved": "17%"}}}, "caution": "Some of these results are doubtful; see the notes after them.", "atoms_in_the_cell": {"B": 16, "N": 24, "O": 33, "Si": 12, "Y": 14}, "density_g_per_cm3": 3.664, "youngs_modulus_gpa": 95.049, "mean_coordination": 4.429, "mean_bond_length_angstrom": 1.939, "formation_energy_ev_per_atom": -2.39, "static_dielectric_constant": 10.427, "refractive_index": 1.901, "tauc_gap_ev": 4.631, "bulk_modulus_gpa": 81.051, "shear_modulus_gpa": 36.43, "electronic_dielectric_constant": 3.516, "hse06_gap_between_levels_at_gamma_ev": 4.546, "failures": [], "structure_from_the_learned_potential": {"cubic_cell_side_angstrom": 10.589, "positions_angstrom": {"B": [[4.608, 6.939, 7.696], [5.101, 0.285, 8.758], [1.124, 0.196, 0.41], [1.74, 10.027, 4.363], [8.437, 0.84, 6.303], [3.989, 3.053, 0.078], [7.361, 9.309, 0.082], [2.564, 7.032, 8.451], [8.187, 7.043, 6.273], [10.146, 3.47, 3.426], [3.009, 1.662, 0.775], [6.146, 5.372, 6.487], [7.638, 0.199, 2.185], [5.033, 5.123, 10.539], [7.52, 9.84, 4.555], [7.654, 2.883, 2.928]], "N": [[2.239, 7.798, 9.628], [0.225, 4.046, 9.834], [2.645, 2.722, 10.338], [7.623, 10.532, 0.798], [2.412, 0.43, 1.088], [2.295, 5.594, 8.361], [7.542, 1.475, 2.773], [8.497, 10.303, 5.449], [2.942, 0.028, 3.841], [3.339, 7.601, 7.28], [8.652, 3.51, 3.871], [0.574, 9.564, 3.609], [3.293, 7.757, 4.61], [4.29, 2.2, 1.227], [6.575, 4.2, 5.834], [2.46, 5.293, 5.653], [2.55, 8.417, 2.007], [0.544, 1.168, 10.172], [4.859, 5.612, 7.118], [0.43, 9.462, 0.611], [9.473, 3.824, 6.59], [0.366, 4.536, 3.886], [9.366, 1.013, 7.36], [6.648, 3.657, 2.21]], "O": [[8.783, 4.818, 0.982], [0.087, 9.357, 8.577], [0.154, 7.204, 2.085], [3.938, 5.831, 0.12], [8.517, 7.298, 5.005], [4.781, 10.127, 9.801], [7.894, 9.18, 9.412], [2.87, 3.264, 4.011], [4.829, 9.753, 2.019], [4.542, 0.257, 7.488], [8.538, 5.108, 8.997], [3.575, 3.236, 7.118], [9.004, 7.388, 7.326], [5.342, 7.452, 8.709], [4.686, 6.959, 2.336], [1.75, 10.111, 5.785], [6.698, 8.204, 0.563], [10.432, 6.967, 9.783], [10.508, 2.475, 2.597], [4.723, 1.48, 5.21], [0.86, 7.29, 6.202], [1.069, 2.493, 7.813], [6.338, 5.554, 0.235], [8.391, 2.627, 10.103], [6.279, 9.351, 4.764], [6.076, 1.31, 8.906], [0.324, 1.844, 5.384], [7.959, 9.729, 3.13], [4.991, 3.796, 10.056], [7.006, 6.479, 6.731], [7.615, 1.925, 5.906], [7.491, 6.289, 2.575], [2.516, 5.706, 2.883]], "Si": [[2.441, 7.032, 5.86], [2.017, 4.664, 4.097], [0.63, 8.415, 9.769], [0.823, 8.671, 2.129], [3.259, 10.027, 2.281], [10.297, 2.355, 6.844], [7.256, 5.082, 1.548], [3.26, 7.189, 3.036], [9.135, 4.075, 10.106], [1.112, 2.611, 9.545], [3.284, 4.829, 7.101], [8.134, 3.546, 5.576]], "Y": [[1.623, 5.721, 0.121], [4.313, 8.243, 0.101], [6.505, 1.919, 0.42], [2.514, 1.803, 5.732], [7.502, 7.02, 9.12], [9.519, 6.153, 3.467], [10.332, 9.175, 6.47], [4.215, 9.651, 5.634], [6.322, 8.129, 2.806], [5.615, 2.339, 6.994], [9.809, 0.817, 3.678], [4.859, 2.614, 3.402], [9.195, 0.415, 9.522], [10.47, 5.583, 7.772]]}}, "structure_relaxed_by_dft": {"cubic_cell_side_angstrom": 10.588, "positions_angstrom": {"B": [[4.619, 6.921, 7.709], [5.172, 0.27, 8.77], [1.128, 0.187, 0.38], [1.729, 10.025, 4.356], [8.426, 0.856, 6.312], [3.981, 3.058, 0.075], [7.375, 9.301, 0.093], [2.556, 7.018, 8.455], [8.174, 7.043, 6.27], [10.149, 3.48, 3.419], [2.993, 1.671, 0.771], [6.129, 5.365, 6.486], [7.642, 0.198, 2.199], [5.024, 5.11, 10.522], [7.511, 9.818, 4.588], [7.659, 2.895, 2.91]], "N": [[2.235, 7.794, 9.627], [0.214, 4.043, 9.859], [2.641, 2.721, 10.32], [7.648, 10.512, 0.818], [2.406, 0.432, 1.079], [2.279, 5.583, 8.359], [7.564, 1.485, 2.767], [8.47, 10.297, 5.487], [2.924, 0.04, 3.838], [3.354, 7.575, 7.28], [8.656, 3.536, 3.848], [0.562, 9.537, 3.608], [3.33, 7.759, 4.608], [4.269, 2.217, 1.237], [6.557, 4.208, 5.8], [2.483, 5.293, 5.64], [2.555, 8.432, 2.006], [0.555, 1.151, 10.123], [4.861, 5.582, 7.155], [0.434, 9.451, 0.596], [9.458, 3.861, 6.571], [0.371, 4.552, 3.867], [9.363, 1.05, 7.359], [6.626, 3.654, 2.208]], "O": [[8.765, 4.838, 0.996], [0.085, 9.344, 8.557], [0.182, 7.179, 2.047], [3.914, 5.802, 0.111], [8.519, 7.312, 5.001], [4.85, 10.154, 9.849], [7.903, 9.168, 9.414], [2.863, 3.265, 4.002], [4.834, 9.767, 2.048], [4.597, 0.23, 7.509], [8.515, 5.077, 9.003], [3.57, 3.221, 7.113], [9.0, 7.373, 7.326], [5.347, 7.436, 8.732], [4.684, 6.976, 2.293], [1.74, 10.118, 5.785], [6.705, 8.195, 0.577], [10.414, 6.961, 9.767], [10.51, 2.469, 2.593], [4.71, 1.474, 5.219], [0.877, 7.292, 6.18], [1.05, 2.549, 7.803], [6.321, 5.557, 0.242], [8.393, 2.614, 10.152], [6.273, 9.31, 4.798], [6.171, 1.285, 8.884], [0.305, 1.864, 5.378], [7.943, 9.733, 3.164], [4.999, 3.78, 10.042], [6.983, 6.487, 6.717], [7.619, 1.948, 5.876], [7.47, 6.286, 2.597], [2.525, 5.725, 2.885]], "Si": [[2.464, 7.032, 5.852], [2.02, 4.673, 4.091], [0.626, 8.41, 9.758], [0.824, 8.665, 2.116], [3.253, 10.047, 2.279], [10.276, 2.392, 6.835], [7.231, 5.083, 1.559], [3.27, 7.205, 3.027], [9.126, 4.068, 10.135], [1.106, 2.617, 9.533], [3.274, 4.817, 7.106], [8.126, 3.57, 5.551]], "Y": [[1.606, 5.721, 0.15], [4.33, 8.235, 0.104], [6.489, 1.882, 0.432], [2.488, 1.806, 5.716], [7.516, 7.009, 9.132], [9.517, 6.171, 3.447], [10.333, 9.161, 6.457], [4.223, 9.673, 5.639], [6.32, 8.127, 2.824], [5.619, 2.336, 6.995], [9.812, 0.82, 3.678], [4.857, 2.631, 3.412], [9.178, 0.419, 9.503], [10.466, 5.579, 7.791]]}}, "notes_on_the_results": {"known_limit": "Over the 6 cells of amorphous B₃₈Y₃₄Si₂₈ oxynitride with 42% N, 6 of the 96 B atoms have only two neighbours. The learned potential's fast quench often leaves such atoms, so boron's coordination here, and the properties that depend on it, needn't be a real glass's."}, "run_times": ["melt and quench on the learned potential PET-MAD-S 1.6 (with VASP's single points, to correct its pressure), 6 runs (99 to 101 atoms): 5,501 to 7,588 s each on 4 vCPUs (AMD EPYC).", "r²SCAN+rVV10 relaxation in VASP, 6 runs (99 to 101 atoms): 260 to 1,646 s each on 16 vCPUs (AMD EPYC, Intel Xeon).", "r²SCAN response to a field in VASP, 4 runs (99 to 101 atoms): 1,123 to 1,702 s each on 16 vCPUs (AMD EPYC, Intel Xeon).", "r²SCAN+rVV10 force constants in VASP, 4 runs (99 to 101 atoms): 489 to 1,833 s each on 16 vCPUs (AMD EPYC).", "r²SCAN+rVV10 elastic constants in VASP, 5 runs (99 to 101 atoms): 665 to 1,245 s each on 16 vCPUs (AMD EPYC, Intel Xeon).", "HSE06 levels in VASP, 4 runs (99 to 101 atoms): 185 to 298 s each on 16 vCPUs (AMD EPYC).", "r²SCAN optical spectrum in VASP, 4 runs (99 to 101 atoms): 473 to 630 s each on 16 vCPUs (AMD EPYC, Intel Xeon).", "r²SCAN+rVV10 elastic constants in VASP, with no result: 891 s on 16 vCPUs (AMD EPYC)."]}